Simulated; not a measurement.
{"formula": "Fr2NaLuI6", "space_group": "Fm-3m", "property": "refractive index and optical absorption", "method": {"name": "r²SCAN+rVV10 by independent particles, moved to HSE06's gap, without excitons, local fields, phonons or spin–orbit coupling", "program": "dft", "known_error": "In our tests on 54 crystals with direct gaps over 1.2 eV, it missed the refractive index measured below the gap by 3% on average, while Abbe numbers were about a quarter too high, and absorption near the edge was often only half the measured."}, "notes": ["If p, d or f levels of I form a band edge, spin–orbit coupling mixes them, which can brighten a weak or forbidden transition, though not one that parity forbids.", "The onsets rest on HSE06's gap, which is too narrow in such halides, and leave out excitons, which lower a real edge and so take back part of that error. In our tests on five, that gap lay from 1.5 eV under the measured edge of absorption to 0.3 above it.", "The remaining notes are on the crystal's structure and ground state.", "Nearly all the compounds of Fr from which the hull is built are copies of like elements' compounds, so a missing competing phase is likelier than usual.", "The gap of a halide in r²SCAN+rVV10 is typically 25 to 35% too narrow, by our tests.", "With spin–orbit coupling a gap in r²SCAN+rVV10 is usually too narrow, so it needn't be nearer the real one than the gap without."], "caution": "Some of these results are doubtful; see the notes after them.", "structure": {"cell": {"a": 12.049}, "sites": [["Fr", "8c", 0.25, 0.25, 0.25], ["Na", "4a", 0, 0, 0], ["Lu", "4b", 0.5, 0.5, 0.5], ["I", "24e", 0.2554, 0, 0]], "relaxed_in": "r²SCAN+rVV10", "starting_structure": "a guess, made by putting other elements into another crystal's structure, with its cell estimated from like compounds, by learned potentials and a fit to DFT's volumes"}, "values": {"refractive_index_at_long_wavelengths": 1.92, "electronic_permittivity": 3.68, "refractive_index_at_589_nm": 1.98, "abbe_number": 22, "onset_of_direct_absorption_at_1_per_μm_eV": 4.62, "onset_above_band_gap_eV": 0.19, "onset_of_direct_absorption_at_10_per_μm_eV": 4.79, "direct_absorption_at_589_nm_per_μm": 0, "efficiency_of_an_ideal_solar_cell_0.5_μm_thick_by_direct_absorption_percent": 0.0}, "ground_state": {"method": "r²SCAN+rVV10", "program": "dft", "energy_above_hull_meV_per_atom": 4, "magnetic_order": "none"}, "notes_on_the_results": {"notes": ["Every transition is moved up by 0.63 eV, which makes the least direct gap 4.44 eV, as in HSE06. That is also its band gap.", "The transition across r²SCAN+rVV10's least direct gap, at Γ, is forbidden or nearly so: its Kane energy 2|p|²/m is under 0.01 eV. The first transition at that point whose mean Kane energy is 1 eV or more lies 0.24 eV higher.", "Up to 11 eV, the mean ε₂, smoothed by 0.1 eV, has peaks of 4.6 at 5.1 eV, 7.4 at 7.6 eV and 3.9 at 9.9 eV.", "Spin–orbit coupling, which is left out, narrows the least direct gap by 0.26 eV, and may move the onsets by as much."]}, "run_times": {"this_property": ["HSE06 single point with band energies (10 atoms, 16 k-points, bands at 2 k-points): 16 s on 32 vCPUs (Intel Xeon).", "r²SCAN+rVV10 single point with independent-particle optics, 2 runs (10 atoms, 4×4×4 k-mesh): 73 s (1 k-point for the optics, 38 empty bands) and 6.0 min (78 empty bands, k·p interpolation between the k-points) on 4 vCPUs (Intel Xeon).", "Together these used 38 vCPU-minutes."]}}